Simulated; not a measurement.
{"step": "MoOI3* → MoOI2* + I*", "face": "Mo₅Si₃(110)", "about": "Part of a network of reactions for the thermal atomic layer deposition of Mo5Si3 on itself. The slab was cut from the crystal at rev-vdW-DF2's lattice (a = 9.661, c = 4.905 Å), and is 6.8 Å thick, with its lowest 39% of atoms held and Si outermost. In rev-vdW-DF2 it had the lowest surface energy of 18 endings of 3 low-index faces that aren't polar, each in its smallest cell, at chemical potentials midway between those of the film's equilibria with its two neighbouring solids. In rev-vdW-DF2's tests of this slab with Cl, CO and an adatom, a finer k-mesh than the energies' moved an energy of adsorption by up to 0.01 eV (0.7%), a wider cell (where the site was the same) by 0.010 eV (0.5%), and more held layers by 0.11 eV (5.8%), where the percentages are of those energies' mean size.", "method": "Plane-wave PAW DFT in our DFT code. rev-vdW-DF2 made the structures and vibrations, from starts that learned potentials proposed, and r²SCAN+rVV10, optB88-vdW and RPBE are single points on those structures. optB88-vdW is close kin to rev-vdW-DF2, so their agreement shows little, and RPBE has no dispersion, so it binds large fragments too weakly. A star marks what is adsorbed. Each fragment is alone in its cell on a clean face, where a film that grows is crowded and rough. Energies are electronic, with no zero-point energy unless they say so. The slab is Mo30Si24, with its lowest 21 atoms held, in a cell of 1.01 nm² by 22.5 Å, with a dipole correction. Its k-mesh is 2×2 shifted for structures and 3×3 for energies, which are extrapolated from a Gaussian smearing of 0.2 eV. Each energy had a search for lower electronic states. rev-vdW-DF2's also tested for a magnet, and the other methods have spin only where it found one. Wavenumbers are with the slab held still, so by the reduced mass the stretch of a bond to one of its atoms is too low, by up to about half where that atom is much the lighter. Reactants and products are each at their lowest found, and apart, from runs that aren't among those timed here. Atoms count as bonded within 1.22 times the sum of their covalent radii plus 0.1 Å, and hollows of different stacking aren't told apart.", "search": "The learned potential PET-MAD began 18 scans and 40 guesses with the bonds half made, and refined the lowest, which it also tried at 24 other places. Another learned potential climbed from 32 copies of the lowest tops. DFT tried 4 of the lowest paths, and a lower one may exist. Moves between sites and conformers are taken to be faster than the step. One calculator jumped between all these structures, which is the likely cause of any warning on its trajectory's energy.", "known_errors": ["Against 15 barriers of small molecules on Ru, Rh, Ir and NiAl, derived from measurements (three are those of functionals that match molecular beams, one of them RPBE), the mean absolute error was 0.41 eV (46% of the mean size) in rev-vdW-DF2, 0.50 (55%) in r²SCAN+rVV10, 0.35 (39%) in optB88-vdW and 0.16 (18%) in RPBE. On average rev-vdW-DF2 put the 7 from the gas 0.56 eV (77%) too low, the 5 splittings on the surface 0.29 eV (31%) too low and the 3 recombinations 0.28 eV (22%) too high. In rev-vdW-DF2, 29 differences between them of over 0.2 eV (0.87 on average) were 58% off, and 86% had the right sign. So rev-vdW-DF2 missed our pass mark (0.2 eV and 25%, with differences under 50% off and 85% right in sign). RPBE met it. Trends between faces are barely tested. No measured case had a halogen, a precursor or a large ligand, or was on Mo or a silicide.", "In all 26 whole reactions that were checked against tabulated enthalpies (of metal halides, carbonyls and RuO₄), all four methods put the way from the gaseous precursor to the film too far uphill, by a mean 1.6 to 1.9 eV a molecule (47% to 57% of the mean size). Their spread doesn't show this error, and how it's shared among the steps is unknown.", "A random 162 steps were searched again on PET-MAD alone, about three times as hard and from another seed. In rev-vdW-DF2 its top was over 0.1 eV lower (about 14% of a typical barrier) in 24, and that much higher in 11. Only 10 of the lower ones were converged saddles that lead to the products, and those were at most 0.5 eV lower.", "As a test of the program alone, VASP made r²SCAN+rVV10 single points on the same structures for 1099 steps of smaller fragments without spin. Its barriers differed from our DFT code's by a mean 0.004 eV (0.6% of their mean size), and by at most 0.03."], "outcome": "The top is a saddle that was converged on DFT's forces, with a negative curvature along its mode. DFT relaxations from its two sides gave the structures before and after it. Those could stop at 0.05 eV/Å, so either may be a shelf and no true minimum.", "top_above_the_reactants_eV": {"rev-vdW-DF2": 0.29, "r²SCAN+rVV10": 0.28, "optB88-vdW": 0.24, "RPBE": 0.25, "range": "0.05 eV, 19% of their mean size (0.05 eV without RPBE)"}, "reaction_energy_eV": {"rev-vdW-DF2": -1.02, "r²SCAN+rVV10": -1.11, "optB88-vdW": -0.99, "RPBE": -0.86, "range": "0.25 eV, 25% of their mean size (0.12 eV without RPBE)", "signs": "agree"}, "rates": {"about": "By transition-state theory, at kT/h over the highest in free energy of the top and the two sides, with no tunnelling, diffusion or count of equivalent paths. Where two fragments meet, a constant is per site, and is to be multiplied by both coverages. The adsorbate's atoms vibrate harmonically on a rigid slab, with imaginary modes and those under 50 cm⁻¹ raised to that, which understates the entropy of what is loosely bound.", "°C": [200, 300, 400], "forward": {"rev-vdW-DF2_zero_point_change_to_the_top_eV": -0.01, "rev-vdW-DF2_prefactor_over_the_top_at_300_°C_per_s": "3.4e+12", "log10_rate_constant_per_s": {"rev-vdW-DF2": [9.5, 10.1, 10.5], "r²SCAN+rVV10": [9.7, 10.2, 10.6], "optB88-vdW": [10.1, 10.5, 10.8], "RPBE": [10.0, 10.4, 10.8], "range": [0.6, 0.4, 0.3], "range_without_RPBE": [0.6, 0.4, 0.3]}}, "backward": {"rev-vdW-DF2_zero_point_change_to_the_top_eV": -0.02, "rev-vdW-DF2_prefactor_over_the_top_at_300_°C_per_s": "5.0e+12", "log10_rate_constant_per_s": {"rev-vdW-DF2": [-1.1, 1.3, 3.0], "r²SCAN+rVV10": [-2.0, 0.6, 2.4], "optB88-vdW": [-0.3, 2.0, 3.6], "RPBE": [1.0, 3.0, 4.5], "range": [3.0, 2.4, 2.1], "range_without_RPBE": [1.7, 1.4, 1.2]}}}, "in_rev-vdW-DF2": {"apart": {"MoOI3*": "Mo to 3 Mo and 3 Si; I to 2 Mo (×2); O to 1 Si", "MoOI2*": "Mo to 3 Mo and 3 Si; I to 2 Mo (×2); O to 1 Si", "I*": "I to 2 Mo"}, "along_the_path": {"before": {"eV_against_the_top_on_the_structures_mesh": -0.14, "parting_Mo1–I4_Å": 2.99, "bonded": "Mo to 3 Mo and 3 Si; I to 1 Si; I to 2 Mo; O to 2 Mo"}, "top": {"eV_against_the_top_on_the_structures_mesh": 0.0, "parting_Mo1–I4_Å": 3.73, "bonded": "Mo to 3 Mo and 3 Si; I to 1 Si; I to 2 Mo and 1 Si; O to 2 Mo"}, "after": {"eV_against_the_top_on_the_structures_mesh": -0.02, "parting_Mo1–I4_Å": 3.96, "bonded": "Mo to 3 Mo and 3 Si; I to 1 Si; I to 2 Mo and 1 Si; O to 2 Mo"}}, "at_the_top": {"bonds_to_the_slab_Å": {"Mo1–Si(s)": [2.43, 2.48, 2.65], "Mo1–Mo(s)": [2.91, 3.13, 3.3], "I3–Si(s)": [2.64], "I4–Mo(s)": [2.81, 2.83], "I4–Si(s)": [3.13], "O5–Mo(s)": [1.97, 2.05]}, "own_bonds_Å": {"Mo1–I2": 2.72, "Mo1–I3": 2.92, "Mo1–O5": 2.12}, "bader_charge_e": -1.32, "bader_charges_e": {"Mo1": 0.7, "I2": -0.39, "I3": -0.31, "I4": -0.28, "O5": -1.04}, "work_function_eV": {"clean": 4.92, "with_it": 5.19}, "d_band_centre_of_the_bonded_atoms_when_clean_eV": -0.34, "largest_move_of_a_slab_atom_Å": 0.31, "wavenumbers_cm-1": "11i 42 49 55 71 85 99 109 125 140 199 241 255 446 530", "structure_Å": "Mo1 0.00 0.00 0.91; I2 1.21 0.83 3.20; I3 -2.29 -0.34 2.68; I4 -1.50 3.37 1.47; O5 2.05 -0.18 0.41; Mo(s) -0.88 -0.57 -2.04; Si(s) 0.54 1.41 -1.00; Mo(s) 1.63 -1.53 -0.95; Mo(s) -2.03 1.90 -0.86; Si(s) -2.45 -0.54 0.06; Si(s) -0.73 -2.22 0.07; Si(s) -2.94 4.61 -1.01; Mo(s) -0.16 3.94 -0.95; Mo(s) 3.45 0.53 -0.91"}}, "run_times": ["a search for a fragment's poses with the learned potential PET-MAD (59 atoms): 747 s on 16 vCPUs (Intel Xeon).", "a search for a step's saddles with the learned potential PET-MAD (59 atoms): 941 s on 16 vCPUs (AMD EPYC).", "rev-vdW-DF2 search for a saddle and its ends in our DFT code, with the learned potential PET-MAD choosing the steps, 2 runs (59 atoms): 445 to 928 s each on 16 vCPUs (AMD EPYC, Intel Xeon).", "rev-vdW-DF2 relaxation of a slab in our DFT code (54 atoms): 20 s on 16 vCPUs (AMD EPYC).", "rev-vdW-DF2 single point on a slab in our DFT code, with a search for lower electronic states, 3 runs (54 to 59 atoms): 14 to 500 s each on 16 vCPUs (AMD EPYC, Intel Xeon).", "r²SCAN+rVV10 single point on a slab in our DFT code, with a search for lower electronic states, 2 runs (54 to 59 atoms): 105 to 135 s each on 16 vCPUs (AMD EPYC, Intel Xeon).", "optB88-vdW single point on a slab in our DFT code, with a search for lower electronic states, 2 runs (54 to 59 atoms): 19 to 69 s each on 16 vCPUs (AMD EPYC, Intel Xeon).", "RPBE single point on a slab in our DFT code, with a search for lower electronic states, 2 runs (54 to 59 atoms): 16 to 28 s each on 16 vCPUs (AMD EPYC).", "searches for saddles and their ends with a learned potential, and not DFT (59 atoms): 22 s on one shared H100.", "rev-vdW-DF2 force constants of an adsorbate by finite differences in our DFT code (59 atoms): 813 s on 16 vCPUs (Intel Xeon)."]}